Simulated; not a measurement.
{"formula": "Cu3TaTe4", "space_group": "P-43m", "property": "point defect", "of": {"defect": "F on Te's site"}, "method": {"name": "HSE06 supercell at one k-point, with the atoms held where r²SCAN+rVV10 left them after a search in PBEsol, and corrected for its size", "program": "VASP 6.6.1, with our DFT code for the band gap and the permittivities, and pydefect 0.10.1 for the correction", "known_error": "Twenty donors' levels were 0.13 eV from measured ones on average, but the eight deeper than 0.1 eV were 0.3 off and the worst 1.2."}, "notes": ["Charges from +1 to −1 were calculated, in a supercell of 48 atoms whose images lie 10.2 Å apart. There, at one mean-value k-point, away from Γ, VASP relaxed eleven defect structures with PBEsol, and then, with r²SCAN+rVV10, the best at each charge that the defect held. A relaxation stops, often at its first step in the second functional, once it is predicted to gain under 4 meV more in the first or 8 meV in the second, and that gain is counted. One that runs out of steps may have up to 50 meV left. The size correction (after Kumagai and Oba) uses a static permittivity of 9.2.", "Only the nearest neighbours are listed, so longer bonds may be left out.", "The remaining notes are on the crystal's structure and ground state.", "r²SCAN+rVV10 puts Cu's and Ag's filled d levels too high, so such a compound's gap is typically 0.6 to 1.1 eV too narrow, and can close."], "caution": "Some of these results are doubtful; see the notes after them.", "structure": {"cell": {"a": 5.903}, "sites": [["Cu", "3c", 0, 0.5, 0.5], ["Ta", "1b", 0.5, 0.5, 0.5], ["Te", "4e", 0.2409, 0.2409, 0.2409]], "relaxed_in": "r²SCAN+rVV10", "starting_structure": "a calculated one from the Materials Project"}, "values": {"host_band_gap_eV": 1.72, "stable_charges": [1, 0, -1], "transition_levels": [{"charges": "+1/0", "above_valence_band_eV": null, "below_conduction_band_eV": null}, {"charges": "0/-1", "above_valence_band_eV": null, "below_conduction_band_eV": null}]}, "ground_state": {"method": "r²SCAN+rVV10", "program": "our DFT code", "energy_above_hull_meV_per_atom": 0, "magnetic_order": "none"}, "notes_on_the_results": {"notes": ["VASP then ran HSE06 on three of the defect's structures and on the perfect cell, with the atoms held. Those are the states that were stable in r²SCAN or might become so, and the hybrid hasn't tested any other charge. The valence-band top is the perfect cell's highest level, moved by r²SCAN's step from its k-point to the true top, and the gap of 1.7 eV is HSE06's by our DFT code. These values leave out spin–orbit coupling, which narrows the ground state's gap by 0.09 eV.", "A carrier is widely spread in the hybrid. In so small a cell its exchange with itself and the size correction then make its level too deep, so that isn't settled.", "As the Fermi level rises through the gap, the defect's charge goes from +1 to 0, then −1. (+1/0) isn't settled, and came out 1.34 eV above the valence-band top and 0.38 eV below the conduction-band bottom. (0/−1) isn't settled, and came out 1.71 eV above the valence-band top and 0.00 eV below the conduction-band bottom.", "Counting from the valence-band top, the study from r²SCAN+rVV10's energies, in the same gap, has (+1/−1) at 1.45 eV.", "At a charge of +1, it has 1 Ta at 1.89 Å, where Te had 3 Cu at 2.59 Å and 1 Ta at 2.65 Å (of which 3 Cu are now 2.86 to 2.90 Å away), and lies 0.8 Å off the site. At a charge of 0, with one unpaired electron and 68% of the atoms' spin on one Ta, it has 1 Ta at 1.89 Å, where Te had 3 Cu at 2.59 Å and 1 Ta at 2.65 Å (of which 3 Cu are now 2.89 to 2.99 Å away), and lies 0.8 Å off the site. At a charge of −1, it has 1 Ta at 1.95 Å and 2 Cu at 2.59 to 2.64 Å, where Te had 3 Cu at 2.59 Å and 1 Ta at 2.65 Å (of which 1 Cu is now 3.11 Å away), and lies 1.1 Å off the site.", "At a charge of 0 a carrier has a wide orbital, which in so small a cell gains up to 0.11 eV too much by exchange with itself, so it may be bound that much less."]}, "run_times": {"this_property": ["Our DFT code, r²SCAN single point, 2 runs (8 atoms): 6 s (54 k-points) and 14 s (256 k-points) on 4 vCPUs.", "Our DFT code, r²SCAN single point with band energies, 3 runs (8 atoms): from 7 s (5×5×5 k-mesh, bands at 4 k-points) to 19 s (54 k-points, bands at 29 k-points) on 4 vCPUs, summing to 38 s.", "Our DFT code, HSE06 single point with band energies (8 atoms, 5×5×5 k-mesh, bands at 6 k-points): 1.9 min on 16 vCPUs (Intel Xeon).", "Our DFT code, r²SCAN DFPT Γ-point phonons, permittivity and Born charges with their ground state (8 atoms, 5×5×5 k-mesh, further k-points of its own for the field's response): 22 s on 16 vCPUs (AMD EPYC).", "pydefect, finite-size charge corrections, 13 runs: 2 to 3 s each on 4 vCPUs, summing to 28 s.", "Its runs, timed or not, include those on the perfect crystal, and the semilocal search for the defect's structures."]}}